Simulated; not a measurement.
{"formula": "Ba3MgNb2O9", "space_group": "P-3m1", "property": "relaxed structure and ground state", "method": {"name": "B3LYP", "program": "dft", "in_general": "The crystal is relaxed with density functional theory in a plane-wave PAW code, using B3LYP, a hybrid functional that was fitted to molecules, with a fifth of exact exchange, with spin. DFT starts from a learned potential's guess (PET-MAD or PET-OMat) where that lies near the starting structure, and from the starting structure too where the guess goes far. A few collinear magnetic orders are tried wherever a moment survives, and the relaxation keeps the starting symmetry unless such an order lowers it. All this is at 0 K, for perfectly ordered crystals, without zero-point energy, spin–orbit coupling, a Hubbard U or long-range dispersion forces. Here r²SCAN relaxes each crystal first and searches its magnetic orders. B3LYP then relaxes it again on a coarser k-mesh, and its energy is corrected to the usual mesh by the change that r²SCAN shows between the two. In HSE06, where we tested it, that leaves an error of about 2 meV per atom in an insulator, and up to 20 in a metal. Where both functionals give a crystal no moments and a gap of over 0.15 eV, and r²SCAN shows that the coarser mesh displaces its structure, that is corrected in the same way."}, "structure": {"cell": {"a": 5.83, "c": 7.156}, "sites": [["Ba", "1a", 0, 0, 0], ["Ba", "2d", "1/3", "2/3", 0.3324], ["Mg", "1b", 0, 0, 0.5], ["Nb", "2d", "1/3", "2/3", 0.8212], ["O", "3e", 0.5, 0, 0], ["O", "6i", 0.1728, 0.8272, 0.6756]], "relaxed_in": "B3LYP", "starting_structure": "a measured one from the Crystallography Open Database", "before_relaxation": {"space_group": "P-3m1", "cell": {"a": 5.775, "c": 7.088}, "sites": [["Ba", "1a", 0, 0, 0], ["Ba", "2d", "1/3", "2/3", 0.3319], ["Mg", "1b", 0, 0, 0.5], ["Nb", "2d", "1/3", "2/3", 0.8208], ["O", "3e", 0.5, 0, 0], ["O", "6i", 0.1706, 0.8294, 0.6743]]}}, "values": {"volume_Å3_per_atom": 14.04, "density_g_per_cm3": 6.04, "formation_energy_eV_per_atom": -3.194, "band_gap_eV": 4.63, "least_direct_gap_eV": 4.82, "magnetic_order": "none"}, "measured": ["Measured at an unlisted temperature: a = 5.775 Å and c = 7.088 Å (Lufaso, Chemistry of Materials, 2004; COD 4000398). The relaxed volume is 2.9% larger. In the measured cell, the relaxed fractional coordinates put every atom within 0.03 Å of its measured place."], "notes_on_the_results": {"notes": ["Relaxed Ba₃MgNb₂O₉: space group P-3m1, 15 atoms in the primitive cell, 14.04 Å³ per atom, 6.04 g/cm³", "Neighbours: Ba1 has 12 O (6 at 2.90 and 6 at 2.92 Å) [BaO₁₂ cuboctahedron]. Ba2 has 12 O (3 at 2.91, 6 at 2.92 and 3 at 2.94 Å) [BaO₁₂ cuboctahedron]. Mg has 6 O at 2.15 Å [MgO₆ octahedron]. Nb has 6 O (3 at 1.93 and 3 at 2.11 Å) [NbO₆ octahedron, angles 87 to 94°]. O1 has 2 Nb at 2.11 Å (180° apart) and 4 Ba (2 at 2.91 and 2 at 2.92 Å). O2 has 1 Nb at 1.93 Å, 1 Mg at 2.15 Å and 4 Ba (1 at 2.90, 2 at 2.92 and 1 at 2.94 Å). The shortest Ba–Nb distance is 3.50 Å and Ba–Mg 3.57 Å.", "Formation energy: −3.194 eV per atom, from bcc Ba (space group Im-3m), hcp Mg (space group P6_3/mmc), bcc Nb (space group Im-3m) and O₂ molecules.", "Magnetism: no moments.", "r²SCAN had relaxed the crystal to 13.72 Å³ per atom.", "Band gap (B3LYP): 4.63 eV, indirect, from A to Γ. The least direct gap is 4.82 eV, at Γ. On this structure r²SCAN's gap is 3.29 eV, and its least direct gap is 3.46 eV."]}, "run_times": {"this_calculation": ["r²SCAN single point, 4 runs (15 atoms): from 5 s (18 k-points) to 12 s (243 k-points) on 4 vCPUs (Intel Xeon), summing to 40 s.", "r²SCAN relaxation (15 atoms, 4×4×4 k-mesh, 5 steps): 13 s on 4 vCPUs (Intel Xeon).", "B3LYP relaxation (15 atoms, 18 k-points, 5 steps): 16 s on 16 vCPUs (AMD EPYC).", "r²SCAN single point with band energies, 3 runs (15 atoms, 4×4×4 k-mesh): from 9 s (bands at 7 k-points) to 12 s (bands at 6 k-points) on 4 vCPUs (Intel Xeon), summing to 33 s.", "B3LYP single point with band energies (15 atoms, 36 k-points, bands at 1 k-point): 25 s on 16 vCPUs (AMD EPYC).", "Together these used 17 vCPU-minutes."]}}